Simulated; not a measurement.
{"formula": "Al4GeS4", "space_group": "Pa-3", "property": "spin–orbit splittings at the band edges", "method": {"name": "r²SCAN with spin–orbit coupling", "program": "dft", "known_error": "In our tests on 11 semiconductors with no atom heavier than tellurium, r²SCAN's split-off energies were typically 5% under the measured ones (in Carrier and Wei, arXiv:cond-mat/0403409), while its gaps are usually too narrow, and its spin splittings have had only one test against measurement (Sakano et al., arXiv:1205.3005)."}, "notes": ["The bands, and so the gap, were made self-consistent with spin–orbit coupling, with no atom moved.", "The crystal has an inversion, which with time reversal keeps every level twofold, so no band's spins are split.", "Coordinates of k are in the reciprocal axes of the conventional cell.", "The remaining notes are on the crystal's structure and ground state.", "The gap in r²SCAN is typically 20 to 30% too narrow, by our tests."], "structure": {"cell": {"a": 11.526}, "sites": [["Al", "8c", 0.2213, 0.2213, 0.2213], ["Al", "24d", 0.0384, 0.5691, 0.7227], ["Ge", "8c", 0.0982, 0.0982, 0.0982], ["S", "8c", 0.4158, 0.4158, 0.4158], ["S", "24d", 0.0883, 0.7492, 0.159]], "relaxed_in": "r²SCAN", "starting_structure": "a guess, made by putting other elements into another crystal's structure, and relaxing or resizing it with learned potentials"}, "values": {"r²SCAN_gap_without_the_coupling_eV": 3.17, "r²SCAN_gap_with_the_coupling_eV": 3.14, "valence_top_at": "Γ", "conduction_bottom_at": "near k = (0.35, 0, 0)", "valence_split_off_energy_eV": 0.1, "valence_spin_splitting_meV": 0, "valence_spin_splitting_coefficient_α_eV_Å": 0, "conduction_spin_splitting_meV": 0, "conduction_spin_splitting_coefficient_α_eV_Å": 0}, "ground_state": {"method": "r²SCAN", "program": "dft", "energy_above_hull_meV_per_atom": 0, "magnetic_order": "none"}, "notes_on_the_results": {"notes": ["Without the coupling, the valence edge at Γ is a threefold level. With it, the edge there is fourfold, counting spins, and a twofold level lies 100 meV lower, which is the split-off energy.", "Without the coupling, the conduction edge isn't a threefold level that lies clear of the other bands, so it gets no split-off energy."]}, "run_times": {"this_property": ["r²SCAN+SOC single point with band energies (72 atoms, 2×2×2 k-mesh, with a search for the band edges over many further k-points): 73 s on 16 vCPUs (AMD EPYC)."]}}